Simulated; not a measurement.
{"formula": "Ba4CaMn2MoO12", "space_group": "R3m", "property": "Bader charges", "method": {"name": "r²SCAN+U (U = 1.7 eV on Mn and 2.7 eV on Mo), with Bader's analysis of the density", "program": "our DFT code", "known_error": "In our tests on over 100 crystals, our DFT code's and VASP's mean charges of an element differed by 0.01 e in the median, and by about 0.3 e at most, in perchlorates, where our DFT code's match a calculation with all the electrons."}, "notes": ["Sites are numbered by element in the order of the structure's list, and are given only where an element's atoms differ by 0.05 e or more.", "A Bader charge is not an oxidation state: in a salt it's usually smaller, and in an alloy it also counts how the atoms share the space.", "Our own script averages the atoms' charges, and gives any maximum of the density on a bond between two like atoms of a non-metal or metalloid to those atoms.", "The remaining notes are on the crystal's structure and ground state.", "In our tests on oxides, the gap in r²SCAN with a U missed measured ones by 0.5 eV on average, and was about as often too wide as too narrow.", "r²SCAN+U can choose the wrong magnetic order, or give one to a crystal that really has none."], "values": {"mean_charges_e": {"Ba": 1.62, "Ca": 1.56, "Mn": 1.94, "Mo": 2.85, "O": -1.23}, "charges_of_unlike_sites_e": {"O1": -1.23, "O2": -1.18, "O3": -1.28, "O4": -1.23}, "mean_basin_volumes_Å3": {"Ba": 23.2, "Ca": 10.7, "Mn": 6.6, "Mo": 8.4, "O": 13.5}}, "structure": {"cell": {"a": 5.85, "c": 29.124}, "sites": [["Ba", "3a", 0, 0, 0], ["Ba", "3a", 0, 0, 0.1431], ["Ba", "3a", 0, 0, 0.4052], ["Ba", "3a", 0, 0, 0.5727], ["Ca", "3a", 0, 0, 0.2801], ["Mn", "3a", 0, 0, 0.6873], ["Mn", "3a", 0, 0, 0.7736], ["Mo", "3a", 0, 0, 0.8651], ["O", "9b", 0.1469, 0.8531, 0.7344], ["O", "9b", 0.1581, 0.8419, 0.8947], ["O", "9b", 0.182, 0.818, 0.32], ["O", "9b", 0.1882, 0.8118, 0.4832]], "relaxed_in": "r²SCAN+U (U = 1.7 eV on Mn and 2.7 eV on Mo)", "starting_structure": "a calculated one from the Materials Project"}, "ground_state": {"method": "r²SCAN+U", "program": "our DFT code", "energy_above_hull_meV_per_atom": 11, "magnetic_order": "antiferromagnetic"}, "run_times": {"this_property": ["Our DFT code, r²SCAN+U single point with Bader charges (40 atoms, 100 k-points, spin-polarised): 4.1 min on 16 vCPUs (AMD EPYC)."]}}